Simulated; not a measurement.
{"formula": "BaCaIr2Si2", "space_group": "P4mm", "property": "magnetic moments under pressure", "method": {"name": "r²SCAN+rVV10, from cells of slightly less and more volume with the shape and atoms relaxed, at 0 K", "program": "dft", "known_error": "In our tests of r²SCAN on three strongly magnetic metals, the net moment's fall with pressure was within 12% of the measured one in two of them, but three times too small in YFe₂, and in 29 crystals whose d ln m/d ln V was 1 or more, another meta-GGA found no magnetic order in half, and typically differed by a factor of two in the rest."}, "notes": ["The values leave out spin–orbit coupling."], "caution": "Some of these results are doubtful; see the notes after them.", "structure": {"cell": {"a": 4.091, "c": 8.419}, "sites": [["Ba", "1a", 0, 0, 0], ["Ca", "1b", 0.5, 0.5, 0.3781], ["Ir", "2c", 0.5, 0, 0.6549], ["Si", "1a", 0, 0, 0.5048], ["Si", "1b", 0.5, 0.5, 0.8011]], "relaxed_in": "r²SCAN+rVV10", "starting_structure": "a calculated one from the Open Quantum Materials Database"}, "values": {"log_moment_slope_with_log_volume": null, "hydrostatic_bulk_modulus_GPa": 27.1}, "ground_state": {"method": "r²SCAN+rVV10", "program": "dft", "energy_above_hull_meV_per_atom": 30, "magnetic_order": "ferromagnetic", "kind_of_order_is_decided_in_this_method": false}, "notes_on_the_results": {"notes": ["With 2% less and more volume (steps of 0.02 in ln V), and the shape and atoms relaxed, in the same magnetic order, the pressure changes by +0.58 and −0.50 GPa, which is a bulk modulus of 27.1 GPa. Each 1% of volume changes a by 0.02% and c by 0.96%.", "The integral of the spin density's size, which is 0.06 μB per atom, changes by +10.33% when squeezed and by −20.11% when stretched. Those make no single slope, as where the spin state changes. The squeezed side alone gives a d ln m/d ln V of −5.17 and the stretched side −10.06, and neither counts as a result.", "Its elastic constants give a hydrostatic bulk modulus of 25.5 GPa instead, so the modulus and any slopes are rough.", "The remaining notes are on the crystal's structure and ground state.", "The magnetic order is undecided, since no order with opposed spins was tried. DFT often gives a metal weak moments that the real one lacks, so this one's may not be real."]}, "run_times": {"this_property": ["r²SCAN+rVV10 relaxation in a fixed cell, 5 runs (6 atoms, 576 k-points, spin-polarised): from 24 s (3 steps) to 43 s (4 steps) on 16 vCPUs (AMD EPYC), summing to 2.8 min."]}}